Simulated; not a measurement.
{"formula": "NiRh2O4", "space_group": "I4_1md", "property": "vacancy", "of": {"defect": "Rh vacancy", "charge": 0}, "method": {"name": "r²SCAN+U (U = 2.4 eV on Ni) supercell, relaxed in a fixed cell", "program": "dft", "known_error": ""}, "notes": ["Only the neutral defect was calculated, though in a crystal with a gap a charged one may cost less.", "The remaining notes are on the crystal's structure and ground state.", "In our tests on oxides of divalent Mn or Ni, the gap in r²SCAN with a U was mostly too narrow, by up to 1.8 eV.", "r²SCAN+U can choose the wrong magnetic order, or give one to a crystal that really has none.", "With a U, an order of the d orbitals can distort a crystal far more than it really does."], "caution": "Some of these results are doubtful; see the notes after them.", "structure": {"cell": {"a": 6.106, "c": 8.269}, "sites": [["Ni", "4a", 0, 0, 0], ["Rh", "8b", 0, 0.2486, 0.6172], ["O", "8b", 0, 0.2196, 0.3685], ["O", "8b", 0, 0.2723, 0.8628]], "relaxed_in": "r²SCAN+U (U = 2.4 eV on Ni)", "starting_structure": "a calculated one from the Materials Project"}, "values": {"formation_energy_with_its_atom_put_in_its_element_eV": null, "element_as": null, "change_of_net_moment_muB": null}, "ground_state": {"method": "r²SCAN+U", "program": "dft", "energy_above_hull_meV_per_atom": 50, "magnetic_order": "antiferromagnetic"}, "notes_on_the_results": {"notes": ["Another defect let the crystal relax to a form that is 4 meV per atom lower, so the crystal is unstable at 0 K, and these numbers are for the undistorted form.", "Its energy isn't settled. With the atom put back, the supercell doesn't return to the crystal's state, but stays 0.48 eV above it. It changes how the orbitals are filled over 5.0 Å away, so the supercell has left the crystal's state. In a supercell of 112 atoms that repeats every 12.0 Å, the calculation gave 1.50 eV for the vacancy on Rh, against fcc Rh (space group Fm-3m). Relaxed again without the vacancy, the supercell stays 0.48 eV above the undistorted crystal, so the vacancy is set against the undistorted one, with only 0.05 eV taken off for that. The cell's net moment changed by 1.00 μB. A lone vacancy's energy in this crystal may be very different, so nothing here counts as a value. A learned potential (PET-OMat) gave DFT its first guess. Four further starting structures for DFT, on one of the sites, had a new bond between two of the vacancy's anions, or one anion moved into the empty site. One of the second kind gave the lowest form. Such a starting structure might lower another site too.", "The remaining notes are on the crystal's structure and ground state.", "The crystal's relaxation began in space group I4_1/amd with 14 atoms in the primitive cell, and didn't keep that symmetry."]}, "run_times": {"this_property": ["The learned potential PET-OMat, relaxations of a supercell with a vacancy (111 atoms, 2 defect positions): 3.3 min on 16 vCPUs (AMD EPYC).", "r²SCAN+U relaxation in a fixed cell, 19 runs (2×2×2 k-mesh, spin-polarised): from 7.3 min (111 atoms, 7 steps) to 70 min (111 atoms, 27 steps) on 16 vCPUs (Intel Xeon), summing to 7.3 h.", "r²SCAN+U single point (28 atoms, 32 k-points, spin-polarised): 32 s on 4 vCPUs (Intel Xeon).", "r²SCAN+U single point, 3 runs (spin-polarised): from 22 s (28 atoms, 64 k-points) to 14 min (112 atoms, 16 k-points) on 16 vCPUs (Intel Xeon), summing to 21 min.", "Together these used 123 vCPU-hours.", "Its runs, timed or not, include those on the perfect crystal, but not any shared ones behind its element's energy."]}}